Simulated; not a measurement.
{"formula": "Ba5AgSi2", "space_group": "I4/mcm", "property": "magnetic moments under pressure", "method": {"name": "r²SCAN, from cells of slightly less and more volume with the shape and atoms relaxed, at 0 K", "program": "dft", "known_error": "In our tests of r²SCAN on three strongly magnetic metals, the net moment's fall with pressure was within 12% of the measured one in two of them, but three times too small in YFe₂, and in 29 crystals whose d ln m/d ln V was 1 or more, another meta-GGA found no magnetic order in half, and typically differed by a factor of two in the rest."}, "caution": "The crystal's structure or ground state is in some doubt; see the notes after the results.", "values": {"log_moment_slope_with_log_volume": 0.52, "hydrostatic_bulk_modulus_GPa": 21.7}, "structure": {"cell": {"a": 8.562, "c": 17.257}, "sites": [["Ba", "4c", 0, 0, 0], ["Ba", "16l", 0.1765, 0.6765, 0.1361], ["Ag", "4a", 0, 0, 0.25], ["Si", "8h", 0.3985, 0.8985, 0]], "relaxed_in": "r²SCAN", "starting_structure": "a calculated one from the Alexandria database"}, "ground_state": {"method": "r²SCAN", "program": "dft", "energy_above_hull_meV_per_atom": 51, "magnetic_order": "ferromagnetic", "kind_of_order_is_decided_in_this_method": false}, "notes_on_the_results": {"notes": ["With 2% less and more volume (steps of 0.02 in ln V), and the shape and atoms relaxed, in the same magnetic order, the pressure changes by +0.45 and −0.42 GPa, which is a bulk modulus of 21.7 GPa. Each 1% of volume changes a by 0.31% and c by 0.39%.", "The integral of the spin density's size, which is 0.09 μB per atom, changes by −0.77% when squeezed and by +1.32% when stretched, so d ln m/d ln V is 0.52. The net moment changes by −0.006 and +0.011 μB per formula unit.", "The remaining notes are on the crystal's structure and ground state.", "The magnetic order is undecided, since the lowest states are too close to rank with confidence. DFT often gives a metal weak moments that the real one lacks, so this one's may not be real."]}, "run_times": {"this_property": ["r²SCAN relaxation in a fixed cell, 5 runs (16 atoms, 147 k-points, spin-polarised): from 29 s to 82 s (both of those: 3 steps) on 16 vCPUs, summing to 4.9 min."]}}